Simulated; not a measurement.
{"formula": "Y2FeNiAl4", "space_group": "Amm2", "property": "magnetic ground state among collinear orders", "method": {"name": "r²SCAN", "program": "dft", "known_error": "On metals of V to Ni other than oxides and halides in our tests, it told rightly whether a magnet has a net moment or is an antiferromagnet in 82 of 96, made strong magnets' net moments 14% too large on average, and gave moments to 13 of 22 that have no magnetic order. Its competing phases and elements may have used any of our builds. Put on one zero, their energies agreed within 0.13 meV per atom in nine of ten, but about one magnetic run in fifty ended in another state."}, "notes": ["The moments are spins alone, and a site's is that within a sphere whose radius is about 0.4 of its atom's shortest bond.", "A label such as Y1 counts that element's sites, in the structure's order.", "r²SCAN puts the magnetic metals Cr, Fe and Co too low in energy beside many of their compounds, so one that has been made can seem unstable, most of all where that element is among its competing phases.", "Plain r²SCAN's moments in the antiferromagnetic metals that we tested were about right where the measured ones are large, but 1 to 2 μB too high where those are about 2 μB or less. Plain r²SCAN also gives moments, small or large, to many metals that have no magnetic order."], "caution": "Some of these results are doubtful; see the notes after them.", "structure": {"cell": {"a": 6.969, "b": 4.021, "c": 10.325}, "sites": [["Y", "2a", 0, 0, 0], ["Y", "2b", 0.5, 0, 0.1243], ["Fe", "2a", 0, 0, 0.277], ["Ni", "2b", 0.5, 0, 0.847], ["Al", "4c", 0.2001, 0, 0.7219], ["Al", "4c", 0.3098, 0, 0.4056]], "relaxed_in": "r²SCAN", "starting_structure": "a calculated one from the Open Quantum Materials Database"}, "values": {"magnetic_order": "antiferromagnetic", "kind_of_order_is_decided_in_this_method": true, "net_moment_μB_per_formula_unit": 0.0, "site_moments_μB": {"Y1": [0.06, -0.06], "Fe": [2.14, -2.14]}, "list_of_orders": [{"order": "the ground state's order (spins opposed in none of the Fe–Fe pairs at 4.00 Å, none at 5.54 Å and all at 7.01 Å)", "energy_meV_per_magnetic_atom": -17.6}, {"order": "parallel spins", "energy_meV_per_magnetic_atom": 0}, {"order": "spins opposed in none of the Fe–Fe pairs at 4.00 Å, all at 5.54 Å and none at 7.01 Å", "energy_meV_per_magnetic_atom": 8.0}, {"order": "spins opposed in all of the Fe–Fe pairs at 4.00 Å, half at 5.54 Å and all at 7.01 Å", "energy_meV_per_magnetic_atom": 16.1}]}, "ground_state": {"method": "r²SCAN", "program": "dft", "energy_above_hull_meV_per_atom": 62}, "notes_on_the_results": {"notes": ["By their coarse meshes of k-points, the list's energies can be several meV off.", "Spins are parallel out to 5.54 Å, and opposed in all of the Fe–Fe pairs at 6.97 Å and in none at 7.94 Å. The spins form alternating (100) layers, 7.0 Å apart.", "This is the lowest state found from 11 collinear starts. The list's distances and energies, per Fe, are from rougher runs with fewer k-points, on the structure relaxed from parallel spins. With the two compared states relaxed and with the full k-points, this state lies 29 meV per Fe below parallel spins. The list leaves out further states, from +16.2 up."]}}